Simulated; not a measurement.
{"property": "adsorption energy", "adsorbate": "SiH3(NiPr2)", "adsorbate_name": "(diisopropylamino)silane", "adsorbate_formula": "C6H17NSi", "surface": "α-quartz SiO₂(0001) with 9.7 geminal silanols per nm²", "series": ["Adsorption of the monoaminosilanes on α-quartz SiO₂(0001) with 9.7 geminal silanols per nm², changing the amino group", "Adsorption of SiH3(NiPr2) on hydroxylated SiO₂, changing its form and face"], "definition": "The energy of the slab with one adsorbate, less those of the relaxed clean slab and the free adsorbate, so that a negative one means binding. It has no zero-point, thermal or spin–orbit term.", "method": "Plane-wave PAW DFT, with a dipole correction and Gaussian smearing of 0.01 eV, extrapolated to none. r²SCAN+rVV10 relaxed the slabs at a cutoff of 570 eV with the Γ point. rev-vdW-DF2, RPBE-D3, HSE06-D3 and ωB97M-V are self-consistent single points on those structures, at 510 eV (570 for ωB97M-V). D3 is the dftd3 library's, with zero damping for RPBE and Becke–Johnson damping for HSE06. The free adsorbate is in a box, at Γ, relaxed from a conformer that the learned potential OrbMol chose. The DFT code's cutoffs are the middle of a smooth edge, and its single points have its search for lower electronic states. The slab's runs have no spin, and that with the adsorbate was tested for a magnetic state.", "slab": "The slab was cut from the bulk crystal, with five planes of Si. Its lowest layers are held at the bulk's places, and their cut bonds are capped with OH. Its top was annealed with the learned potential PET-MAD-S 1.6, and r²SCAN+rVV10 then chose among several forms. Its cell has 35 Si, 84 O and 28 H, and one adsorbate on one side, which is 0.70 per nm².", "search": "The learned potential PET-MAD with D3 and another learned potential proposed poses from 240 starts and 48 further moves. DFT took a few steps in 10 trials, and went on to relax 4. The search was for the whole molecule, and didn't look for its reactions, whose products may lie much lower. Starts were put in contact, so a barrier may lie between the gas and a structure here.", "known_errors": "Against 14 measured energies of small molecules on hydroxylated silica, r²SCAN+rVV10 failed our check. It missed them by 0.51 eV on average (95% of their mean), mostly binding too strongly, and changes between like cases by 0.30 eV (326%). The other methods' errors in the energies were 83% in rev-vdW-DF2, 78% in RPBE-D3, 101% in HSE06-D3 and 93% in ωB97M-V. All but one of those cases set a powder against the best site of a small patch of glass, which has deep hollows and strained Si. They leave out additions across a Si–O bond, by a rule made after the first results. On quartz, the one crystal, r²SCAN+rVV10's error was 5%. None of those adsorbates had Si. In 76 adsorptions of molecules on silicon and, less often, its oxide and nitride, mostly weak ones, the mean differences from our values corrected to CCSD(T) were 8% (0.05 eV) for r²SCAN+rVV10, 10% for rev-vdW-DF2, 12% for ωB97M-V, 15% for RPBE-D3 and 17% for HSE06-D3. In 70 random cases, two searches that were at least as thorough as this one differed by over 0.05 eV in five (by up to 1.2 eV, or about 50%), and in a sixth only one of them found a minimum with the molecule whole. So a lower structure is missed in a few per cent or more. In 25 cases, 1.3 to 2 times the area moved the energy by 0.02 eV on average (1%), and 0.19 at most. In 27 cases on nine crystalline faces, a slab half as thick again moved it by 0.01 eV on average (1%) and 0.08 at most, but on rutile TiO₂(110) the thickness moved it by up to 0.3 eV (12%).", "adsorption_energy_eV": {"r²SCAN+rVV10": -0.7, "rev-vdW-DF2": -0.61, "RPBE-D3": -0.6, "HSE06-D3": -0.66, "ωB97M-V": -0.66}, "agreement": "The 5 functionals agree on the sign. They span 0.10 eV, or 14% of r²SCAN+rVV10's value.", "log10_of_the_desorption_rate_per_s": {"about": "Only an estimate, which takes the binding energy for the barrier. Its prefactor of 1e16 per second is assumed, and could be off by two or three powers of ten. Each 0.1 eV of error in the energy is about another, and r²SCAN+rVV10 mostly binds too strongly, so the true rate is probably higher, and may lie outside the range. A reaction may come first.", "150 °C": {"r²SCAN+rVV10": 8, "range_over_the_functionals": [8, 9]}, "300 °C": {"r²SCAN+rVV10": 10, "range_over_the_functionals": [10, 11]}}, "in_r²SCAN+rVV10": {"geometry": {"about": "A bond here is a distance within 0.4 Å of the sum of two covalent radii, or 0.3 Å with H.", "binding": "No atom of it is within bonding distance of the surface. It accepts 1 hydrogen bond.", "hydrogen_bonds_ang": [{"surface O–H···N": 1.65}], "height_of_its_lowest_C_over_the_outermost_O_ang": 2.07, "its_most_changed_bonds_free_and_adsorbed_ang": {"Si–N": [[1.715, 1.756]], "C–N": [[1.469, 1.496], [1.471, 1.496]]}, "largest_move_in_the_slab_but_for_H_ang": {"O": 0.24}, "shortest_distance_to_its_periodic_images_ang": 7.02}, "parts_of_the_energy_eV": {"straining_the_slab": 0.37, "straining_the_adsorbate": 0.09, "joining_the_two_in_those_shapes": -1.16}, "rVV10's_term_within_the_whole_eV": -0.41, "bader_charges_e": {"net_on_the_adsorbate's_atoms": 0.1, "at_its_closest_bonds_before_and_after": {"surface H (which had bonds to 1 O)": [0.64, 0.63], "adsorbate N (which had bonds to 2 C and 1 Si)": [-1.54, -1.49]}}, "dipole_of_the_free_adsorbate_debye": 1.41, "shift_of_the_vacuum_level_on_adsorption_eV": -0.72, "other_relaxed_structures": [{"binding": "No atom of it is within bonding distance of the surface, and it has no ordinary hydrogen bond.", "energy_from_the_same_zero_eV": -0.51}], "structure": {"about": "In Å, from the slab's nearest atom, with z along the outward normal.", "cell_ang": [[12.878, 0.0, 0.0], [-6.439, 11.153, 0.0], [0.0, 0.0, 30.0]], "adsorbate": ["Si 1.53 0.50 1.93", "H 2.02 0.33 3.33", "H 1.49 1.94 1.61", "H 2.45 -0.21 1.02", "C -1.25 -2.27 0.93", "C -0.14 -1.67 1.79", "C -0.26 -2.14 3.23", "N -0.07 -0.18 1.64", "C -1.26 0.57 2.14", "C -1.06 1.15 3.54", "C -1.65 1.67 1.16", "H -2.24 -2.04 1.33", "H -1.21 -1.91 -0.10", "H -1.14 -3.36 0.92", "H 0.82 -2.03 1.39", "H -1.22 -1.85 3.66", "H 0.54 -1.73 3.86", "H -0.20 -3.23 3.27", "H -2.08 -0.15 2.18", "H -0.31 1.94 3.54", "H -0.75 0.39 4.26", "H -1.99 1.60 3.90", "H -1.86 1.26 0.18", "H -2.55 2.19 1.52", "H -0.86 2.42 1.06"], "nearest_atoms_of_the_slab": ["H 0.00 0.00 0.00", "O 0.13 0.21 -0.99", "H 0.36 1.84 -1.18", "O -3.25 -0.49 -1.28", "H -0.14 -4.86 -1.08", "O -1.62 -3.07 -2.50", "H -3.66 -1.37 -1.18", "H 1.17 -2.95 -1.16", "O 1.58 -2.06 -1.26", "H 3.57 -1.71 -1.03", "O -2.54 1.65 -2.52", "O 0.71 2.75 -1.31", "Si -3.83 0.80 -2.04", "O -3.83 -3.16 -1.03", "Si 0.90 -0.79 -2.01", "O 0.82 -4.67 -1.04", "O -2.10 -5.25 -1.33", "H 2.60 3.10 -1.08", "O -4.72 1.78 -1.06", "O 4.53 -1.51 -1.01", "O -1.00 4.86 -1.01", "H 4.82 0.27 -1.15", "H -1.95 4.67 -1.03", "Si -2.86 -4.00 -2.04", "O -0.08 -1.13 -3.25", "H -4.34 3.46 -1.15", "Si -0.07 3.97 -2.03", "O 3.56 3.28 -1.05"]}}, "orbital_levels_from_the_vacuum_eV": {"about": "A thin slab's edges differ from a thick crystal's, and may be those of either face. An empty level within 1.2 eV of the vacuum is left out.", "r²SCAN+rVV10": {"clean_slab_over_the_whole_zone": {"highest_filled": -8.37, "lowest_empty": -1.91}, "free_adsorbate": {"highest_filled": -5.15}, "with_the_adsorbate_on_the_mesh": {"highest_filled": -6.04, "shares_of_those_on_the_adsorbate": [0.85]}}, "HSE06": {"clean_slab_over_the_whole_zone": {"highest_filled": -9.29, "lowest_empty": -1.64}, "free_adsorbate": {"highest_filled": -5.83}, "with_the_adsorbate_on_the_mesh": {"highest_filled": -6.71, "shares_of_those_on_the_adsorbate": [0.85]}}}, "runs_below": "They are those on the slab with its adsorbate, and any that ran out of memory. The references' had like inputs, and are left out with their warnings. The first steps were stopped after six on purpose, which the DFT code can call a failure.", "run_times": ["relaxations with a learned potential, and not DFT (172 atoms): 20 s on one shared H100.", "search for poses with the learned potential PET-MAD-S 1.6.0 and D3 (172 atoms): 2,899 s on 16 vCPUs (AMD EPYC).", "r²SCAN+rVV10 first steps from several poses in the DFT code, 3 runs (172 atoms): 164 to 446 s each on 8 vCPUs (AMD EPYC).", "r²SCAN+rVV10 relaxation, 4 runs (172 atoms): 48 to 202 s each on 8 vCPUs (AMD EPYC).", "r²SCAN+rVV10 single point, 3 runs (172 atoms): 200 to 285 s each on 8 vCPUs (Intel Xeon).", "rev-vdW-DF2 and RPBE single points (172 atoms): 47 s on 8 vCPUs (AMD EPYC).", "HSE06 single point (172 atoms): 25 s on one H200.", "ωB97M-V single point (172 atoms): 20 s on one H200."]}